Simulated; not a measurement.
{"formula": "EuPdSb", "space_group": "Pnma", "property": "Mössbauer parameters", "of": {"nucleus": "151Eu"}, "method": {"name": "r²SCAN", "program": "dft", "known_error": "In our tests its isomer shifts missed 26 measured ones by 1.3 mm/s on average, of a range of 14."}, "notes": ["The parameters are for atoms at rest. Velocities are for the γ ray of 21.54 keV. The coupling is eQVzz, for the ground level's tabulated quadrupole moment Q of +903 mb (Stone, IAEA, INDC(NDS)-0833, 2021).", "The isomer shift is against EuF₃, from the density at the nucleus by a straight line that is fitted to the measured shifts of 26 sites. It spreads the shifts of Eu(II) about half as widely again as they are measured. For Eu(III) it has held only in oxides and a fluoride. Beside Cl and Br, r²SCAN left that ion partly divalent, and its shift 4 mm/s too low. We haven't compared this nucleus's calculated couplings with measured ones.", "Spin–orbit coupling is left out, which can move the gradients at and beside Eu and Sb. In our tests it moved some heavy elements' by next to nothing, and Bi's in Bi₂Se₃ by over half.", "The gradients are those of the magnetic state, whose order, uneven filling of the orbitals or slight distortion can give a site a gradient or an asymmetry that the structure's symmetry forbids.", "In a metal, Eu that is really trivalent or of intermediate valence can come out too nearly divalent, with a shift that is several mm/s too low.", "Where the asymmetry is near 1, the signs and Vzz's axis say little.", "The remaining notes are on the crystal's structure and ground state.", "r²SCAN can make the volume of a compound of divalent Eu 5% too small.", "A non-collinear magnetic order, of which none was calculated, may be lower.", "r²SCAN puts europium's filled 4f states too high, which often closes a gap.", "r²SCAN can choose the wrong magnetic order in a metal."], "caution": "The crystal's structure or ground state is in some doubt; see the notes after the results.", "values": {"sites": {"Eu": {"isomer_shift_mm_per_s": -8.6, "quadrupole_coupling_mm_per_s": -2.51, "Vzz_1e21_V_per_m2": -2.0, "asymmetry": 0.91, "Vzz_axis": "at 80° to its shortest bond (to Pd)"}}}, "structure": {"cell": {"a": 7.625, "b": 4.701, "c": 7.959}, "sites": [["Eu", "4c", 0.0069, 0.25, 0.2031], ["Pd", "4c", 0.3144, 0.25, 0.9198], ["Sb", "4c", 0.198, 0.25, 0.5929]], "relaxed_in": "r²SCAN", "starting_structure": "a calculated one from the Materials Project"}, "ground_state": {"method": "r²SCAN", "program": "dft", "energy_above_hull_meV_per_atom": 0, "magnetic_order": "antiferromagnetic"}, "notes_on_the_results": {"notes": ["No hyperfine field is given, since in our tests at Eu and Gd its contact part was 3 to 8 times the whole measured field.", "The remaining notes are on the crystal's structure and ground state.", "Learned potentials relaxed some other structures of this formula and put them higher, and DFT didn't calculate them, so one may still be lower.", "Spin–orbit coupling takes the ground state's density of states at the Fermi level from 0.82 to 1.33 per eV per atom. So large a change may come from a sharp peak, and is then unreliable."]}, "run_times": {"this_property": ["r²SCAN single point with electric field gradients, 2 runs (24 atoms, spin-polarised): 1.9 min (160 k-points) and 4.2 min (336 k-points) on 16 vCPUs (AMD EPYC)."]}}